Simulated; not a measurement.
{"formula": "Ba2NiPt3Sn4", "space_group": "P-4m2", "property": "Bader charges", "method": {"name": "r²SCAN, with Bader's analysis of the density", "program": "our DFT code", "known_error": "In our tests on over 100 crystals, our DFT code's and VASP's mean charges of an element differed by 0.01 e in the median, and by about 0.3 e at most, in perchlorates, where our DFT code's match a calculation with all the electrons."}, "notes": ["Sites are numbered by element in the order of the structure's list, and are given only where an element's atoms differ by 0.05 e or more.", "A Bader charge is not an oxidation state: in a salt it's usually smaller, and in an alloy it also counts how the atoms share the space.", "Our own script averages the atoms' charges, and gives any maximum of the density on a bond between two like atoms of a non-metal or metalloid to those atoms.", "Electrons between the atoms, as in an electride, count as an atom's unless the density has a maximum there.", "The values leave out spin–orbit coupling."], "values": {"mean_charges_e": {"Ba": 1.3, "Ni": -0.34, "Pt": -1.28, "Sn": 0.39}, "charges_of_unlike_sites_e": {"Pt1": -1.13, "Pt2": -1.35, "Sn1": 0.5, "Sn2": 0.5, "Sn3": 0.29}, "mean_basin_volumes_Å3": {"Ba": 25.4, "Ni": 18.0, "Pt": 27.2, "Sn": 22.0}}, "structure": {"cell": {"a": 4.729, "c": 10.661}, "sites": [["Ba", "2g", 0, 0.5, 0.2444], ["Ni", "1a", 0, 0, 0], ["Pt", "1b", 0.5, 0.5, 0], ["Pt", "2g", 0, 0.5, 0.6274], ["Sn", "1c", 0.5, 0.5, 0.5], ["Sn", "1d", 0, 0, 0.5], ["Sn", "2g", 0, 0.5, 0.8852]], "relaxed_in": "r²SCAN", "starting_structure": "a calculated one from the Alexandria database"}, "ground_state": {"method": "r²SCAN", "program": "our DFT code", "energy_above_hull_meV_per_atom": 32, "magnetic_order": "none"}, "run_times": {"this_property": ["Our DFT code, r²SCAN single point with Bader charges (10 atoms, 384 k-points): 54 s on 4 vCPUs (Intel Xeon)."]}}